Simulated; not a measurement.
{"formula": "SrPb2MnCl8", "space_group": "P2/m", "property": "magnetic ground state among collinear orders", "method": {"name": "r²SCAN+U+rVV10 (U = 1.7 eV on Mn)", "program": "dft", "known_error": "On oxides and halides with a U in our tests, it told rightly whether a magnet has a net moment or is an antiferromagnet in 158 of 184, missed measured ordered moments by 0.3 μB on average, and gave an order to 10 of 11 that really have none. Its competing phases and elements may have used any of our builds. Put on one zero, their energies agreed within 0.13 meV per atom in nine of ten, but about one magnetic run in fifty ended in another state."}, "notes": ["The moments are spins alone, and a site's is that within a sphere whose radius is about 0.4 of its atom's shortest bond.", "The values with spin–orbit coupling rest on a further run, with no atom moved and the spins started along c. All the others leave it out.", "In our tests on five chlorides and bromides, the gap in r²SCAN with a U was up to 1.5 eV too narrow.", "With spin–orbit coupling a gap in r²SCAN+U+rVV10 is usually too narrow, so it needn't be nearer the real one than the gap without."], "caution": "Some of these results are doubtful; see the notes after them.", "values": {"magnetic_order": "antiferromagnetic", "kind_of_order_is_decided_in_this_method": true, "net_moment_μB_per_formula_unit": 0.0, "site_moments_μB": {"Mn": [4.51, -4.51]}, "with_spin_orbit": {"sizes_of_spin_moments_μB": {"Mn": 4.51}}, "without_it_on_the_same_k_points": {"sizes_of_spin_moments_μB": {"Mn": 4.51}}, "list_of_orders": [{"order": "the ground state's order (spins opposed in all of the Mn–Mn pairs at 6.33 Å, none at 6.54 Å and all at 8.41 Å)", "energy_meV_per_magnetic_atom": -0.7}, {"order": "spins opposed in all of the Mn–Mn pairs at 6.33 Å, none at 6.54 Å and none at 8.41 Å", "energy_meV_per_magnetic_atom": -0.7}, {"order": "spins opposed in none of the Mn–Mn pairs at 6.33 Å, all at 6.54 Å and all at 8.41 Å", "energy_meV_per_magnetic_atom": -0.6}, {"order": "spins opposed in none of the Mn–Mn pairs at 6.33 Å, all at 6.54 Å and none at 8.41 Å", "energy_meV_per_magnetic_atom": -0.6}, {"order": "parallel spins", "energy_meV_per_magnetic_atom": 0}]}, "structure": {"cell": {"a": 6.33, "b": 8.414, "c": 6.538, "beta": 90.2}, "sites": [["Sr", "1a", 0, 0, 0], ["Pb", "2l", 0.5, 0.264, 0.5], ["Mn", "1b", 0, 0.5, 0], ["Cl", "2m", 0.2524, 0, 0.639], ["Cl", "2n", 0.223, 0.5, 0.6757], ["Cl", "4o", 0.2338, 0.2764, 0.1404]], "relaxed_in": "r²SCAN+U+rVV10 (U = 1.7 eV on Mn)", "starting_structure": "a calculated one from the Alexandria database"}, "ground_state": {"method": "r²SCAN+U+rVV10", "program": "dft", "energy_above_hull_meV_per_atom": 73}, "notes_on_the_results": {"notes": ["By their coarse meshes of k-points, the list's energies can be several meV off.", "The lowest orders that were compared lie within 1 meV per magnetic atom of each other, so in this method the crystal would order only below about 10 K, if at all, unless other pairs of spins couple more strongly.", "Spins are opposed in all of the Mn–Mn pairs at 6.33 Å and in none at 6.54 Å. The spins form alternating (110) layers, 5.1 Å apart. With its spins parallel, the net moment is 5.00 μB per formula unit, which counts the spin outside the spheres too.", "This is the lowest state found from eight collinear starts. The list's distances and energies, per Mn, are from rougher runs with fewer k-points, on the structure relaxed from parallel spins. With the full k-points, and relaxed only where that promised a gain, this state lies 0.8 meV per Mn below parallel spins. Relaxing this order promised next to no gain, so its structure is the one to which the parallel start relaxed. The list leaves out further states, from −0.5 up."]}}